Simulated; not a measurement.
{"formula": "BiAsO4", "space_group": "P2_1/c", "property": "Bader charges", "method": {"name": "r²SCAN, with Bader's analysis of the density", "program": "our DFT code", "known_error": "In our tests on over 100 crystals, our DFT code's and VASP's mean charges of an element differed by 0.01 e in the median, and by about 0.3 e at most, in perchlorates, where our DFT code's match a calculation with all the electrons."}, "notes": ["A Bader charge is not an oxidation state: in a salt it's usually smaller, and in an alloy it also counts how the atoms share the space.", "Our own script averages the atoms' charges, and gives any maximum of the density on a bond between two like atoms of a non-metal or metalloid to those atoms.", "The values leave out spin–orbit coupling.", "The remaining notes are on the crystal's structure and ground state.", "With spin–orbit coupling a gap in r²SCAN is usually too narrow, so it needn't be nearer the real one than the gap without."], "values": {"mean_charges_e": {"Bi": 2.13, "As": 2.81, "O": -1.23}, "mean_basin_volumes_Å3": {"Bi": 16.9, "As": 7.7, "O": 14.1}}, "structure": {"cell": {"a": 6.744, "b": 7.206, "c": 8.301, "beta": 126.66}, "sites": [["Bi", "4e", 0.1971, 0.1323, 0.2824], ["As", "4e", 0.3137, 0.6636, 0.202], ["O", "4e", 0.1347, 0.6433, 0.6124], ["O", "4e", 0.1629, 0.5035, 0.2372], ["O", "4e", 0.3599, 0.6018, 0.0267], ["O", "4e", 0.3878, 0.2076, 0.1084]], "relaxed_in": "r²SCAN", "starting_structure": "a measured one from the Crystallography Open Database"}, "ground_state": {"method": "r²SCAN", "program": "our DFT code", "energy_above_hull_meV_per_atom": 0, "magnetic_order": "none"}, "notes_on_the_results": {"notes": ["The remaining notes are on the crystal's structure and ground state.", "Without spin–orbit coupling, a wide gap in r²SCAN of an oxide of Bi is typically within about 10% of the measured edge of absorption."]}, "run_times": {"this_property": ["Our DFT code, r²SCAN single point with Bader charges (24 atoms, 126 k-points): 16 s on 16 vCPUs (AMD EPYC)."]}}